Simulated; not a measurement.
{"formula": "XeF2", "space_group": "I4/mmm", "property": "refractive index and optical absorption", "method": {"name": "r²SCAN+rVV10 by independent particles, moved to HSE06's gap, without excitons, local fields, phonons or spin–orbit coupling", "program": "dft", "known_error": "In our tests on three crystals of molecules or rare-gas atoms the refractive index was 6 to 9% too high, partly because their relaxed cells are denser than the measured ones."}, "notes": ["Local fields, which are strong in a molecule or a molecular ion, would lower the index most along its bonds, and can halve the birefringence. If p, d or f levels of Xe form a band edge, spin–orbit coupling mixes them, which can brighten a weak or forbidden transition, though not one that parity forbids, and can shrink the spread between polarisations.", "The onsets rest on HSE06's gap, which is too narrow in such crystals, and leave out excitons, which lower a real edge and so take back much of that error, or reverse it. In our two tests, that gap lay 0.3 and 0.4 eV above the measured edge of absorption.", "Coordinates of k are in the reciprocal axes of the conventional cell.", "The remaining notes are on the crystal's structure and ground state.", "In a crystal of molecules, the gap in r²SCAN+rVV10 was typically 35 to 45% narrower than by G₀W₀ in our tests.", "With spin–orbit coupling a gap in r²SCAN+rVV10 is usually too narrow, so it needn't be nearer the real one than the gap without."], "caution": "Some of these results are doubtful; see the notes after them.", "structure": {"cell": {"a": 4.147, "c": 7.029}, "sites": [["Xe", "2a", 0, 0, 0], ["F", "4e", 0, 0, 0.2865]], "relaxed_in": "r²SCAN+rVV10", "starting_structure": "a measured one from the Crystallography Open Database"}, "values": {"refractive_index_at_long_wavelengths": 1.72, "electronic_permittivity": 2.96, "refractive_index_at_589_nm": 1.75, "refractive_index_at_589_nm_by_polarisation": {"across c": 1.51, "along c": 2.16}, "birefringence_at_long_wavelengths": 0.6, "birefringence_at_589_nm": 0.65, "abbe_number": 33, "onset_of_direct_absorption_at_1_per_μm_eV": 4.73, "onset_above_band_gap_eV": 0.45, "onset_of_direct_absorption_at_10_per_μm_eV": 6.43, "direct_absorption_at_589_nm_per_μm": 0, "efficiency_of_an_ideal_solar_cell_0.5_μm_thick_by_direct_absorption_percent": 0.0}, "ground_state": {"method": "r²SCAN+rVV10", "program": "dft", "energy_above_hull_meV_per_atom": 0, "magnetic_order": "none"}, "notes_on_the_results": {"notes": ["Every transition is moved up by 1.23 eV, which makes the least direct gap 4.32 eV, as in HSE06. The band gap in HSE06 is 4.28 eV, and without phonons nothing is absorbed between the two.", "The transition across r²SCAN+rVV10's least direct gap, at the zone-boundary point k = (0, 0, 1), is forbidden or nearly so: its Kane energy 2|p|²/m is under 0.01 eV. The first transition at that point whose mean Kane energy is 1 eV or more lies 2.26 eV higher.", "Direct absorption that is under 1 per μm, but can still matter in a thick piece, begins at the least direct gap of 4.32 eV.", "Some polarisation reaches 1 per μm at 4.70 eV, and at 4.80 eV all of them do, a spread of 0.10 eV. By axis, it is first reached at 4.80 eV across c and 4.70 eV along c.", "Up to 11 eV, the mean ε₂, smoothed by 0.1 eV, has a peak of 11 at 7.1 eV.", "Spin–orbit coupling, which is left out, narrows the least direct gap by 0.32 eV, and may move the onsets by as much.", "The remaining notes are on the crystal's structure and ground state.", "Its volume ends 7% smaller than in the measured structure from which it began. The calculation leaves out thermal and zero-point expansion.", "An estimate puts this formula's other structure higher. It rests on a stored DFT result in the DFT code's r²SCAN, shifted by a fit to the scale of the DFT code's r²SCAN+rVV10. Only the shift depends on a structure that a learned potential relaxed."]}, "run_times": {"this_property": ["HSE06 single point with band energies (3 atoms, 75 k-points, bands at 4 k-points): 8 s on 16 vCPUs (AMD EPYC).", "r²SCAN+rVV10 single point with independent-particle optics (3 atoms, 245 k-points, 24 bands, k·p interpolation between the k-points): 12 s on 4 vCPUs (AMD EPYC).", "r²SCAN+rVV10 single point with independent-particle optics (3 atoms, 245 k-points, 1 k-point for the optics, 7 empty bands): 7 s on 4 vCPUs (AMD EPYC).", "Together these used 3.4 vCPU-minutes."]}}